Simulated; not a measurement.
{"formula": "VNiGe", "space_group": "Pnma", "property": "surface energy and work function", "of": {"face": "(2 1 0)", "termination": "Ge, with V at 0.16 Å beneath it as cut"}, "method": {"name": "r²SCAN on a slab", "program": "dft", "known_error": "In our r²SCAN tests on four faces of Fe and Ni, work functions were 0.25 to 1.0 eV too low, and Fe's mean surface energy matched measurement; other magnets' are untested."}, "notes": ["The slab was started in the crystal's magnetic order, and no other was tried at the face.", "The surface stress is rough: in our test on one face of a metal, it went from 0.8 to 1.9 N/m with the mesh and the thickness.", "The moments are sizes, for each element's outermost atoms, however deep those lie. Each is within a sphere whose radius is about 0.4 of its atom's shortest bond, so a change in that bond at the face changes the value by that alone.", "The slab is bare and stoichiometric. A learned potential (PET-OMat) chose its cut and starting positions, from which r²SCAN relaxed it. A reconstruction may have been missed, and no other thickness was tried.", "The remaining notes are on the crystal's structure and ground state.", "r²SCAN can give a metal moments that are too large, or that the real one lacks, and can choose the wrong order.", "r²SCAN's large moments on V made several metals' volumes over 5% too large in our tests."], "structure": {"cell": {"a": 5.991, "b": 3.771, "c": 6.994}, "sites": [["V", "4c", 0.0259, 0.25, 0.1859], ["Ni", "4c", 0.1452, 0.25, 0.5587], ["Ge", "4c", 0.2586, 0.25, 0.8778]], "relaxed_in": "r²SCAN", "starting_structure": "a calculated one from the Materials Project", "slab": {"atoms": 60, "thickness_A": 11.7, "surface_cell": {"a": 6.99, "b": 9.63, "gamma": 90.0}}}, "values": {"surface_energy_J_per_m2": 1.8, "work_function_eV": 4.75, "tensile_surface_stress_averaged_over_directions_N_per_m": 2.0, "outer_atoms_move_out_from_slab_middle_A": {"Ge": 0.07}, "moment_within_spheres_of_topmost_atoms_μB": {"V": 1.88}, "their_moment_within_spheres_in_the_crystal_μB": {"V": 1.72}}, "ground_state": {"method": "r²SCAN", "program": "dft", "energy_above_hull_meV_per_atom": 0, "magnetic_order": "antiferromagnetic"}, "notes_on_the_results": {"notes": ["The cut breaks 17.8 V–Ni (2.79 to 2.87 Å), 11.9 Ni–Ge (2.34 to 2.36 Å), 11.9 V–Ge (2.58 to 2.65 Å), 8.9 V–V (3.13 to 3.23 Å) and 3.0 Ni–Ni (2.69 Å) bonds per nm², for the two new faces together."]}, "run_times": {"this_property": ["The learned potential PET-OMat, first guess at the structure, which DFT may not use (12 atoms): 8 s on 4 vCPUs (AMD EPYC).", "The learned potential PET-OMat, screening and relaxations of candidate slabs, 3 runs (at most 96 atoms): from 42 s (1 face) to 4.2 min (13 faces) on 16 vCPUs (AMD EPYC), summing to 6.0 min.", "r²SCAN relaxation in a fixed cell, 3 runs (spin-polarised, cell with vacuum): from 97 s (24 atoms, 70 k-points, 5 steps) to 5.0 min (24 atoms, 60 k-points, 11 steps) on 16 vCPUs, summing to 10 min.", "r²SCAN single point, 6 runs (spin-polarised): from 50 s (12 atoms, 1,320 k-points) to 4.2 min (60 atoms, 48 k-points, cell with vacuum) on 16 vCPUs (AMD EPYC), summing to 11 min.", "Together these used 7.2 vCPU-hours.", "These runs were for 3 cuts of its faces together."]}}